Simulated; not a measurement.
{"formula": "Gd5Si3C", "space_group": "P6_3/mcm", "property": "magnetic ground state among collinear orders", "method": {"name": "r²SCAN", "program": "dft", "known_error": "On compounds whose moments are Gd's in our tests, it told rightly whether a magnet has a net moment or is an antiferromagnet in 74 of 88, and gave a net moment to 14 of the 68 antiferromagnets. Its competing phases and elements may have used one too. Put on one zero, their energies agreed within 0.13 meV per atom in nine of ten, but about one magnetic run in fifty ended in another state."}, "notes": ["The moments are spins alone, and a site's is that within a sphere whose radius is about 0.4 of its atom's shortest bond.", "A label such as Gd1 counts that element's sites, in the structure's order.", "r²SCAN can choose the wrong magnetic order in a metal."], "caution": "Some of these results are doubtful; see the notes after them.", "structure": {"cell": {"a": 8.574, "c": 6.478}, "sites": [["Gd", "4d", "1/3", "2/3", 0], ["Gd", "6g", 0.2222, 0, 0.25], ["Si", "6g", 0.5887, 0, 0.25], ["C", "2b", 0, 0, 0]], "relaxed_in": "r²SCAN", "starting_structure": "a calculated one from the Open Quantum Materials Database"}, "values": {"magnetic_order": "antiferromagnetic", "kind_of_order_is_decided_in_this_method": false, "net_moment_μB_per_formula_unit": 0.0, "site_moments_μB": {"Gd1": [7.19, -7.19], "Gd2": [6.97, -6.97], "Si": [0.04, -0.04], "C": [0.2, -0.2]}, "list_of_orders": [{"order": "the ground state's order (spins opposed in none of the Gd1–Gd1 pairs at 3.23 Å, none of the Gd2–Gd2 pairs at 3.30 Å, none at 3.75 Å and 1/3 of the Gd1–Gd2 pairs at 3.80 Å)", "energy_meV_per_magnetic_atom": -0.8}, {"order": "parallel spins", "energy_meV_per_magnetic_atom": 0}, {"order": "spins opposed in none of the Gd1–Gd1 pairs at 3.23 Å, none of the Gd2–Gd2 pairs at 3.30 Å, all at 3.75 Å and half of the Gd1–Gd2 pairs at 3.80 Å", "energy_meV_per_magnetic_atom": 9.0}, {"order": "spins opposed in all of the Gd1–Gd1 pairs at 3.23 Å, 2/3 of the Gd2–Gd2 pairs at 3.30 Å, 1/3 at 3.75 Å and half of the Gd1–Gd2 pairs at 3.80 Å", "energy_meV_per_magnetic_atom": 21}]}, "ground_state": {"method": "r²SCAN", "program": "dft", "energy_above_hull_meV_per_atom": 80}, "notes_on_the_results": {"notes": ["By their coarse meshes of k-points, the list's energies can be several meV off.", "The magnetic order is undecided, since the lowest states are too close to rank with confidence. One of them has a net moment of 36.5 μB per formula unit, and the values are for another. Spins are parallel out to 3.76 Å, and opposed in 1/3 of the Gd1–Gd2 pairs at 3.80 Å and in 2/3 of the Gd1–Gd1 pairs at 4.95 Å.", "This is the lowest state found from 11 collinear starts. The list's distances and energies, per Gd, are from rougher runs with fewer k-points, on the structure relaxed from parallel spins. With the two compared states relaxed and with the full k-points, this state lies 2.8 meV per Gd below parallel spins. The list leaves out further states, from +9.4 up.", "In its magnetic order, a distortion strains the crystal by up to 0.3% and shifts atoms by up to 0.04 Å, which is averaged out in the structure that is given."]}}